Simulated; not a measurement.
{"formula": "PdCu3", "space_group": "I4/mmm", "property": "electric field gradients and quadrupole couplings", "method": {"name": "r²SCAN", "program": "our DFT code", "known_error": "In our tests on 74 crystals, 83 quadrupole couplings of various elements lay typically 10% from the measured ones, and within 25% four times in five, though small ones can be far off."}, "notes": ["The gradients are for atoms at rest. Vzz is the tensor's principal value of largest size. A coupling is the size of eQVzz/h, for the isotope's tabulated quadrupole moment Q (Stone, IAEA, INDC(NDS)-0833, 2021). A site's number counts its element's sites in the structure's order.", "The gradient at Pd is what is left of large parts that cancel. In our repeats of gradients over 0.3 × 10²¹ V/m² that passed our other checks, our DFT code's and VASP's sizes differed by over a quarter at 3 of 36 sites of Pd and 12 of 55 of Pt."], "caution": "Some of these results are doubtful; see the notes after them.", "structure": {"cell": {"a": 3.711, "c": 7.198}, "sites": [["Pd", "2a", 0, 0, 0], ["Cu", "2b", 0, 0, 0.5], ["Cu", "4d", 0, 0.5, 0.25]], "relaxed_in": "r²SCAN", "starting_structure": "a calculated one from the Alexandria database"}, "values": {"sites": {"Pd": {"Vzz_1e21_V_per_m2": 0.54, "asymmetry": 0.0, "isotope": "105Pd", "quadrupole_coupling_size_MHz": 8.62, "highest_NQR_line_MHz": 2.59}, "Cu1": {"Vzz_1e21_V_per_m2": 2.88, "asymmetry": 0.0, "Vzz_axis": "along c", "isotope": "63Cu", "quadrupole_coupling_size_MHz": 15.3, "highest_NQR_line_MHz": 7.65}, "Cu2": {"Vzz_1e21_V_per_m2": -0.96, "asymmetry": 0.0, "Vzz_axis": "along c", "isotope": "63Cu", "quadrupole_coupling_size_MHz": 5.09, "highest_NQR_line_MHz": 2.55}}}, "ground_state": {"method": "r²SCAN", "program": "our DFT code", "energy_above_hull_meV_per_atom": 12, "magnetic_order": "none"}, "notes_on_the_results": {"notes": ["By Löwdin's projections, Cu1's d orbitals hold 9.80 electrons, and dxy + dx²−y² − (dxz + dyz)/2 − dz² is +0.01, with z along the axis of Vzz; Cu2's d orbitals hold 9.80 electrons, and dxy + dx²−y² − (dxz + dyz)/2 − dz² is +0.01, with z along the axis of Vzz. These counts move charge from anions to cations, so they compare only between sites with like neighbours, and to about 0.03 electron. A positive imbalance makes Vzz more positive, but uneven p orbitals, which aren't counted, often outweigh it.", "At Pd, a coarser mesh of k-points may change the gradient by up to a quarter, or by 0.04 × 10²¹ V/m² where it is small.", "The remaining notes are on the crystal's structure and ground state.", "The crystal lies 12 meV per atom above another structure of this formula, one from the Materials Project in space group P4/mmm."]}, "run_times": {"this_property": ["Our DFT code, r²SCAN single point with electric field gradients (4 atoms, 21,296 k-points): 17 s on 16 vCPUs (AMD EPYC).", "Our DFT code, r²SCAN single point with electric field gradients (4 atoms, 8,192 k-points): 54 s on 4 vCPUs (Intel Xeon).", "Our DFT code, r²SCAN single point (4 atoms, 4,500 k-points): 26 s on 4 vCPUs (Intel Xeon).", "Together these used 9.9 vCPU-minutes."]}}